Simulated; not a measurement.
{"formula": "La5Te4S", "space_group": "I4/mmm", "property": "orbital make-up of the electronic states", "method": {"name": "r²SCAN+rVV10, with Löwdin's projections of the states", "program": "our DFT code", "known_error": "In our tests on 61 crystals, our DFT code and VASP agreed within 0.05 eV on a centre and 1 point on a share nine times in ten, but another choice of orbitals often changes a share by 10 to 60% of itself, and typically moves a centre by 0.1 eV, or by 0.3 for an early metal's d and 0.7 for a metal's p."}, "notes": ["Our DFT code projects the states on free atoms' orbitals, made orthogonal by Löwdin's method, and our own script averages over energy, so counts and shares are approximate.", "A shell's centre is the mean energy of the middle 80% of its filled states, over all its element's atoms, and its marks are the means around their 10% and 90% points. Its count includes its share of the bonds, so a formally empty shell has one too.", "Energies are from the Fermi level, and states are counted down to −12 eV, or −17 for La 5d, Te 5s, Te 5p and S 3p. A shell may have gaps between its marks, so its centre is a mean and needn't be a level. Weight in a distant band can pull a mark far out, and the centre too.", "Densities of states are of both spins, and are converged to about 5%, except beside narrow peaks and in dips. Those at the Fermi level are averaged over about 0.1 eV, so beside a steep edge they take in its tail.", "The rest of the states lies in shells that aren't named, such as most elements' outer s, or in no orbital, as between the atoms. Most metals' empty p shells aren't projected on, so their neighbours' counts and shares take in part of that weight.", "The d shell of La is wide enough to take in part of the neighbours' states, so its weight in the filled states and at the Fermi level can be too high.", "The f shell of La is empty in the free atom, so its count is mixed in from other states, and its weight in the filled states and at the Fermi level depends much on the projection.", "These states are calculated without spin–orbit coupling, which would split Te 5p."], "values": {"filled_shells": {"La 5d": {"electrons_per_atom": 2.2, "centre_eV": null, "lower_mark_eV": null, "upper_mark_eV": -0.3}, "La 4f": {"electrons_per_atom": 0.2, "centre_eV": -2.06, "lower_mark_eV": -4.4, "upper_mark_eV": -0.1}, "Te 5s": {"electrons_per_atom": 1.6, "centre_eV": -12.19, "lower_mark_eV": -12.5, "upper_mark_eV": -11.9}, "Te 5p": {"electrons_per_atom": 4.3, "centre_eV": -3.94, "lower_mark_eV": -4.9, "upper_mark_eV": -3.2}, "S 3p": {"electrons_per_atom": 4.6, "centre_eV": -4.52, "lower_mark_eV": -5.1, "upper_mark_eV": -4.0}}, "states_at_the_fermi_level_per_eV_per_atom": 0.58, "mean_states_per_eV_per_atom_in_ranges_from_the_fermi_level": {"−1.5 to 0 eV": 0.33, "−0.3 to 0 eV": 0.52, "0 to 0.3 eV": 0.66, "0 to 1.5 eV": 2.18}, "shares_at_the_fermi_level_percent": {"La 5d": 71, "La 4f": 17, "Te 5p": 5, "S 3p": 1, "the rest": 6}, "states_at_the_fermi_level_per_eV_per_atom_of_its_element": {"La 5d": 0.82, "La 4f": 0.19, "Te 5s": 0.004, "Te 5p": 0.072, "S 3p": 0.042}}, "structure": {"cell": {"a": 4.486, "c": 31.901}, "sites": [["La", "2a", 0, 0, 0], ["La", "4e", 0, 0, 0.2041], ["La", "4e", 0, 0, 0.4107], ["Te", "4e", 0, 0, 0.1012], ["Te", "4e", 0, 0, 0.3059], ["S", "2b", 0, 0, 0.5]], "relaxed_in": "r²SCAN+rVV10", "starting_structure": "a calculated one from the Alexandria database"}, "ground_state": {"method": "r²SCAN+rVV10", "program": "our DFT code", "energy_above_hull_meV_per_atom": 47, "magnetic_order": "none"}, "notes_on_the_results": {"notes": ["Part of La 5d lies far down, among the s bands, which pull its lower mark down to −8.4 eV, and can pull its centre too, which comes out at −3.02 eV, so neither is given as a value.", "Within 1.5 eV of the Fermi level the density of states, per eV and atom and averaged over about 0.1 eV, is highest (8.95) at the upper end of that range. Within 1.5 eV of the Fermi level it is lowest (0.051) at the lower end of that range."]}, "run_times": {"this_property": ["Our DFT code, r²SCAN+rVV10 single point with density of states (10 atoms, 8×8×8 k-mesh, 15×15×15 k-mesh for the density of states): 57 s on 16 vCPUs (AMD EPYC)."]}}